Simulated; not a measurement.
{"formula": "KErS2", "space_group": "R-3m", "property": "electric field gradients and quadrupole couplings", "method": {"name": "r²SCAN+rVV10", "program": "our DFT code", "known_error": "In our tests on 74 crystals, 83 quadrupole couplings of various elements lay typically 10% from the measured ones, and within 25% four times in five, though small ones can be far off."}, "notes": ["The gradients are for atoms at rest. Vzz is the tensor's principal value of largest size. A coupling is the size of eQVzz/h, for the isotope's tabulated quadrupole moment Q (Stone, IAEA, INDC(NDS)-0833, 2021).", "Any hyperfine field from the 4f moments of Er is left out.", "The remaining notes are on the crystal's structure and ground state.", "Er is calculated as trivalent, with its 4f electrons held in the core, so their moment and levels are left out. Its PAW file is pslibrary's, regenerated with an added f projector that was set by agreement with VASP.", "The gap in r²SCAN+rVV10 is usually too narrow, but the 4f levels that are left out, above all Pr's and Tb's, can really lie inside a wide gap, and make the real one narrower still."], "structure": {"cell": {"a": 3.978, "c": 21.777}, "sites": [["K", "3a", 0, 0, 0], ["Er", "3b", 0, 0, 0.5], ["S", "6c", 0, 0, 0.2341]], "relaxed_in": "r²SCAN+rVV10", "starting_structure": "a measured one from the Crystallography Open Database"}, "values": {"sites": {"K": {"Vzz_1e21_V_per_m2": -2.03, "asymmetry": 0.0, "Vzz_axis": "along c", "isotope": "39K", "quadrupole_coupling_size_MHz": 2.95, "highest_NQR_line_MHz": 1.48}, "Er": {"Vzz_1e21_V_per_m2": null}, "S": {"Vzz_1e21_V_per_m2": -0.107, "asymmetry": 0.0, "isotope": "33S", "quadrupole_coupling_size_MHz": 0.179, "highest_NQR_line_MHz": 0.09}}}, "ground_state": {"method": "r²SCAN+rVV10", "program": "our DFT code", "energy_above_hull_meV_per_atom": 0, "magnetic_order_without_4f_moments": "none"}, "notes_on_the_results": {"notes": ["In 10²¹ V/m², Vzz comes out as +3.79 (asymmetry 0.00) at Er. That isn't given as a value, since the 4f electrons are frozen as a round shell, which leaves out their own gradient."]}, "run_times": {"this_property": ["Our DFT code, r²SCAN+rVV10 single point with electric field gradients (4 atoms, 400 k-points): 6 s on 4 vCPUs (AMD EPYC)."]}}